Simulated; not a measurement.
{"formula": "Cu2ZnSnTeSe3", "space_group": "Cm", "property": "Seebeck coefficient against doping and temperature", "of": {"carriers": "electrons"}, "method": {"name": "Boltzmann equation at a constant relaxation time, on r²SCAN's bands with spin–orbit coupling and without rVV10", "program": "The DFT code and BoltzTraP2 26.3.1", "known_error": "In our tests on six undoped semimetals at 300 K, it had the wrong sign in four, and missed the measured coefficients by 9 to 177 μV/K. In later tests with the DFT code on ScAs and WSi₂, whose bands overlap by over 1 eV, it had the right signs, and missed their small coefficients by up to 7 μV/K. In our tests on 18 doped crystals with gaps under 1 eV in r²SCAN, it missed 76 measured coefficients by 24 μV/K in the median, and nine in ten by under 100."}, "notes": ["BoltzTraP2 interpolated the bands from 468 k-points that symmetry leaves distinct, and misses further points near the edges by about 3 meV.", "Each mass is that of one parabolic band with as many electrons and the same conductivity or Seebeck coefficient. Those are of the electrons alone, and count the undoped crystal's own among them.", "The values without an axis are for grains of all orientations side by side. In so low a symmetry the axes are the conductivity's principal ones, which are found anew at each doping and temperature.", "While one sign of carrier conducts, the coefficient depends on how the relaxation time changes with energy, and not on its length. The second set of values has scattering in proportion to the density of states, which in doped crystals missed measurements by more, nearly always falling short, and sometimes had the wrong sign. Among undoped semimetals it had the measured sign in CoSi, NbP, NbAs, TaAs and ScAs, but on r²SCAN's bands not in Fe₂VAl.", "Doping only moves the Fermi level in the static crystal's bands, which is crude at 10²¹ per cm³. Phonon drag and polarons are left out, and whether the crystal can be so doped or so heated isn't calculated.", "The remaining notes are on the crystal's structure and ground state.", "r²SCAN+rVV10 puts Cu's and Ag's filled d levels too high, so such a compound's gap is typically 0.6 to 1.1 eV too narrow, and can close."], "caution": "Some of these results are doubtful; see the notes after them.", "structure": {"cell": {"a": 8.192, "b": 8.128, "c": 7.076, "beta": 125.21}, "sites": [["Cu", "4b", 0, 0.2362, 0], ["Zn", "2a", 0.5027, 0, 0.5233], ["Sn", "2a", 0.0185, 0, 0.5169], ["Te", "2a", 0.6073, 0, 0.2358], ["Se", "2a", 0.1361, 0, 0.2477], ["Se", "4b", 0.1408, 0.258, 0.7822]], "relaxed_in": "r²SCAN+rVV10", "starting_structure": "a calculated one from the Open Quantum Materials Database"}, "values": {"net_doping_per_cm3": [1e+18, 1e+19, 1e+20, 1e+21], "seebeck_coefficient_microvolt_per_K": {"300 K": [-44, -104, -55, null], "600 K": [-47, -74, -104, null], "900 K": [-40, -53, -117, null]}, "seebeck_coefficient_with_scattering_by_density_of_states_microvolt_per_K": {"300 K": [-91, -81, -4, null], "600 K": [-86, -82, -26, null], "900 K": [-74, -72, -45, null]}, "seebeck_coefficient_by_axis_microvolt_per_K": {"best conducting": {"300 K": [3, -84, -55, null], "600 K": [-9, -42, -103, null], "900 K": [-10, -25, -110, null]}, "second": {"300 K": [-86, -124, -57, null], "600 K": [-78, -106, -110, null], "900 K": [-79, -93, -138, null]}, "third": {"300 K": [-89, -112, -54, null], "600 K": [-81, -92, -97, null], "900 K": [-47, -55, -99, null]}}, "conductivity_over_relaxation_time_1e18_per_ohm_m_s": {"300 K": [1.1, 1.5, 9.4, null], "600 K": [3.0, 3.3, 9.0, null], "900 K": [5.9, 6.1, 9.4, null]}, "conductivity_over_relaxation_time_by_axis_1e18_per_ohm_m_s": {"best conducting": {"300 K": [1.5, 2.0, 11, null], "600 K": [4.1, 4.3, 11, null], "900 K": [8.0, 8.1, 12, null]}, "second": {"300 K": [0.91, 1.5, 9.6, null], "600 K": [2.7, 3.0, 9.2, null], "900 K": [5.4, 5.6, 9.6, null]}, "third": {"300 K": [0.75, 1.2, 7.3, null], "600 K": [2.2, 2.4, 6.8, null], "900 K": [4.4, 4.5, 6.8, null]}}, "undoped_seebeck_coefficient_microvolt_per_K": {"300 K": -32, "600 K": -44, "900 K": -39}, "undoped_seebeck_coefficient_with_scattering_by_density_of_states_microvolt_per_K": {"300 K": -90, "600 K": -86, "900 K": -74}, "undoped_seebeck_coefficient_by_axis_microvolt_per_K": {"best conducting": {"300 K": 16, "600 K": -5, "900 K": -9}, "second": {"300 K": -72, "600 K": -74, "900 K": -77}, "third": {"300 K": -87, "600 K": -80, "900 K": -46}}, "undoped_conductivity_over_relaxation_time_1e18_per_ohm_m_s": {"300 K": 1.0, "600 K": 3.0, "900 K": 5.9}, "undoped_conductivity_over_relaxation_time_by_axis_1e18_per_ohm_m_s": {"best conducting": {"300 K": 1.5, "600 K": 4.1, "900 K": 7.9}, "second": {"300 K": 0.88, "600 K": 2.7, "900 K": 5.4}, "third": {"300 K": 0.72, "600 K": 2.2, "900 K": 4.4}}, "undoped_carriers_of_each_sign_per_cm3": {"300 K": 5.6e+18, "600 K": 2e+19, "900 K": 4.8e+19}, "fermi_level_above_the_conduction_band_bottom_eV": {"300 K": [0.03, 0.06, 0.22, null], "600 K": [0.05, 0.07, 0.2, null], "900 K": [0.08, 0.09, 0.18, null]}, "conductivity_mass_in_electron_masses": {"300 K": [0.23, 0.23, 0.3, null], "600 K": [0.27, 0.27, 0.32, null], "900 K": [0.33, 0.33, 0.36, null]}, "seebeck_mass_in_electron_masses": {"300 K": [0.3, 0.3, 0.4, null], "600 K": [0.34, 0.35, 0.43, null], "900 K": [0.43, 0.43, 0.48, null]}, "highest_power_factor_over_relaxation_time_1e10_W_per_m_K2_s": {"300 K": 3.1, "600 K": 11, "900 K": 20}, "doping_at_that_power_factor_per_cm3": {"300 K": 2e+20, "600 K": 2e+20, "900 K": 4e+20}, "seebeck_coefficient_at_that_power_factor_microvolt_per_K": {"300 K": -46, "600 K": -79, "900 K": -93}, "with_a_coefficient_of_at_least_100_microvolt_per_K": {"highest_power_factor_over_relaxation_time_1e10_W_per_m_K2_s": {"300 K": 2.5, "600 K": 10, "900 K": 20}, "doping_at_that_power_factor_per_cm3": {"300 K": 2e+19, "600 K": 1e+20, "900 K": 3e+20}, "seebeck_coefficient_at_that_power_factor_microvolt_per_K": {"300 K": -101, "600 K": -101, "900 K": -100}}, "overlap_of_these_bands_eV": 0.01}, "ground_state": {"method": "r²SCAN+rVV10", "program": "dft", "energy_above_hull_meV_per_atom": 30, "magnetic_order": "none"}, "notes_on_the_results": {"notes": ["The undoped crystal's own electrons and holes change the coefficient by 10 μV/K or more up to 10¹⁹ per cm³ at 300 K, up to 10¹⁹ at 600 K and up to 10²⁰ at 900 K, and the second set's often at heavier doping and lower temperature too. Those values hang on the overlap, and on giving electrons and holes the same relaxation time. r²SCAN can close a real gap. HSE06 gives these bands a gap of 0.48 eV.", "The bands have an overlap of 0.01 eV, against a gap or overlap of under 0.05 eV without spin–orbit coupling. A narrow gap or an overlap can change much with the method, and these results with it.", "Within 0.3 eV of their bottom, the conduction bands have minima at the zone-boundary point k = (0, 1, 0) (one valley), at Γ (one valley, 0.03 eV higher) and at the zone-boundary point k = (1, 0, −0.5) (one valley, 0.21 eV higher). Here k is in the reciprocal axes of the conventional cell. Valleys with a barrier of under 15 meV between them count as one.", "If the real crystal has a gap, even HSE06 may leave it too narrow or closed, since the structure was relaxed without one, which can move the bonds that set it.", "The undoped values hang on the overlap, and the coefficient above all on the assumption that electrons and holes have the same relaxation time.", "A null Seebeck coefficient at one doping is where the Fermi level would lie over 0.5 eV beyond the overlap, which wasn't calculated.", "The highest power factor is sought among the dopings of 10¹⁷ to 10²¹ per cm³ that give the coefficient the carriers' own sign, and leave the Fermi level within 0.5 eV of the overlap. At 300, 600 and 900 K its coefficient is under 100 μV/K in size, so the carriers' own conduction of heat would leave a poor thermoelectric."]}, "run_times": {"this_property": ["r²SCAN single point (8 atoms, 60 k-points): 13 s on 4 vCPUs (AMD EPYC).", "r²SCAN single point (8 atoms, 432 k-points): 16 s on 16 vCPUs (AMD EPYC).", "r²SCAN single point with band energies, 2 runs (8 atoms, 245 k-points): 26 s (bands at 294 k-points) and 69 s (bands at 1,053 k-points) on 16 vCPUs (AMD EPYC).", "r²SCAN single point with band energies (8 atoms, 245 k-points, bands at 15 k-points): 37 s on 4 vCPUs (AMD EPYC).", "r²SCAN+SOC single point with band energies, 4 runs (8 atoms, 245 k-points): from 49 s (bands at 27 k-points) to 2.3 min (bands at 210 k-points) on 16 vCPUs (AMD EPYC), summing to 5.8 min.", "BoltzTraP2, band interpolation and Boltzmann transport (8 atoms, 8 bands, 468 irreducible k-points): 23 s on 4 vCPUs (Intel Xeon).", "BoltzTraP2, band interpolation and search for valleys (8 atoms, 8 bands, 468 irreducible k-points): 21 s on 4 vCPUs (Intel Xeon).", "Together these used 2.1 vCPU-hours."]}}